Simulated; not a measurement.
{"formula": "PdAsO4·H2O", "space_group": "C2/c", "property": "altermagnetism and spin splitting", "method": {"name": "r²SCAN", "program": "dft", "known_error": "Its classing of a given order agreed with a second analysis for all 137 antiferromagnets in our tests, so it is as sure as the calculated order and structure."}, "notes": ["The remaining notes are on the crystal's structure and ground state.", "r²SCAN can choose the wrong magnetic order, or give one to a crystal that really has none."], "caution": "The crystal's structure or ground state is in some doubt; see the notes after the results.", "structure": {"cell": {"a": 7.042, "b": 7.891, "c": 7.551, "beta": 112.17}, "sites": [["Pd", "4c", 0.25, 0.25, 0], ["H", "8f", 0.0841, 0.0385, 0.7009], ["As", "4e", 0, 0.4264, 0.25], ["O", "4e", 0, 0.8869, 0.25], ["O", "8f", -0.0083, 0.3069, 0.4326], ["O", "8f", 0.2191, 0.4564, 0.8352]], "relaxed_in": "r²SCAN", "starting_structure": "a calculated one from the Open Quantum Materials Database"}, "values": {"is_altermagnet": false, "largest_spin_moment_within_a_sphere_μB": 0.56, "best_other_order_less_best_altermagnet_meV_per_magnetic_atom": -1.5}, "ground_state": {"method": "r²SCAN", "program": "dft", "energy_above_hull_meV_per_atom": 10, "magnetic_order": "antiferromagnetic"}, "notes_on_the_results": {"notes": ["In the calculated order, spins are opposed in all of the Pd–Pd pairs at 4.08 Å and in all at 5.29 Å. The real crystal's pattern can be another.", "It isn't an altermagnet, since a translation takes one spin's atoms to the other's, which makes the two spins' bands the same at every k-point. Of the orders that were searched, the best altermagnet lies 1.5 meV per Pd higher. That compares the best order of each sort on the structure and k-points of the search's rougher runs, and so leaves out what each gains by relaxing.", "The remaining notes are on the crystal's structure and ground state.", "Without a U, the gap in r²SCAN of a compound with moments on an open d shell can be several times too narrow."]}}